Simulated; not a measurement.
{"formula": "Cs2NaC6N9", "space_group": "P6_3/m", "property": "electric field gradients and quadrupole couplings", "method": {"name": "r²SCAN", "program": "dft", "known_error": "In our tests on 74 crystals, 83 quadrupole couplings of various elements lay typically 10% from the measured ones, and within 25% four times in five, though small ones can be far off."}, "notes": ["The gradients are for atoms at rest. Vzz is the tensor's principal value of largest size. A coupling is the size of eQVzz/h, for the isotope's tabulated quadrupole moment Q (Stone, IAEA, INDC(NDS)-0833, 2021). A site's number counts its element's sites in the structure's order.", "The remaining notes are on the crystal's structure and ground state.", "The gap in r²SCAN is typically 20 to 30% too narrow, by our tests."], "values": {"sites": {"Cs": {"Vzz_1e21_V_per_m2": 1.52, "asymmetry": 0.0, "isotope": "133Cs", "quadrupole_coupling_size_MHz": 0.126, "highest_NQR_line_MHz": 0.027}, "Na": {"Vzz_1e21_V_per_m2": 0.0}, "C": {"Vzz_1e21_V_per_m2": -2.86, "asymmetry": 0.15}, "N1": {"Vzz_1e21_V_per_m2": 7.99, "asymmetry": 0.45, "isotope": "14N", "quadrupole_coupling_size_MHz": 3.95, "highest_NQR_line_MHz": 3.4}, "N2": {"Vzz_1e21_V_per_m2": -3.77, "asymmetry": 0.78, "isotope": "14N", "quadrupole_coupling_size_MHz": 1.86, "highest_NQR_line_MHz": 1.76}}}, "structure": {"cell": {"a": 7.01, "c": 14.721}, "sites": [["Cs", "4f", "1/3", "2/3", 0.0716], ["Na", "2b", 0, 0, 0], ["C", "12i", 0.1442, 0.3403, 0.6726], ["N", "6h", 0.357, 0.2907, 0.25], ["N", "12i", 0.13, 0.8025, 0.5984]], "relaxed_in": "r²SCAN", "starting_structure": "a calculated one from the Materials Project"}, "ground_state": {"method": "r²SCAN", "program": "dft", "energy_above_hull_meV_per_atom": 118, "magnetic_order": "none"}, "notes_on_the_results": {"notes": ["At Na, Vzz is under 0.005 in size, and is counted as zero."]}, "run_times": {"this_property": ["r²SCAN single point with electric field gradients (36 atoms, 81 k-points): 9 s on 16 vCPUs (AMD EPYC)."]}}